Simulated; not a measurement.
{"formula": "Ti7Ga3", "space_group": "C2/m", "property": "orbital make-up of the electronic states", "method": {"name": "r²SCAN, with Löwdin's projections of the states", "program": "our DFT code", "known_error": "In our tests on 61 crystals, our DFT code and VASP agreed within 0.05 eV on a centre and 1 point on a share nine times in ten, but another choice of orbitals often changes a share by 10 to 60% of itself, and typically moves a centre by 0.1 eV, or by 0.3 for an early metal's d and 0.7 for a metal's p."}, "notes": ["Our DFT code projects the states on free atoms' orbitals, made orthogonal by Löwdin's method, and our own script averages over energy, so counts and shares are approximate.", "A shell's centre is the mean energy of the middle 80% of its filled states, over all its element's atoms, and its marks are the means around their 10% and 90% points. Its count includes its share of the bonds, so a formally empty shell has one too.", "Energies are from the Fermi level, and states are counted down to −17 eV. A shell may have gaps between its marks, so its centre is a mean and needn't be a level. Weight in a distant band can pull a mark far out, and the centre too.", "Densities of states are of both spins, and are converged to about 5%, except beside narrow peaks and in dips. Those at the Fermi level are averaged over about 0.1 eV, so beside a steep edge they take in its tail.", "The rest of the states lies in shells that aren't named, such as most elements' outer s, or in no orbital, as between the atoms. Most metals' empty p shells aren't projected on, so their neighbours' counts and shares take in part of that weight.", "The remaining notes are on the crystal's structure and ground state.", "r²SCAN can give a metal moments that are too large, or that the real one lacks, and can choose the wrong order."], "caution": "The crystal's structure or ground state is in some doubt; see the notes after the results.", "values": {"filled_shells": {"Ti 3d": {"electrons_per_atom": 2.9, "centre_eV": -1.32, "lower_mark_eV": -3.5, "upper_mark_eV": -0.3}, "Ga 4s": {"electrons_per_atom": 1.2, "centre_eV": -6.82, "lower_mark_eV": -8.3, "upper_mark_eV": -4.0}, "Ga 4p": {"electrons_per_atom": 2.7, "centre_eV": -2.51, "lower_mark_eV": -4.9, "upper_mark_eV": -0.9}}, "states_at_the_fermi_level_per_eV_per_atom": 0.78, "mean_states_per_eV_per_atom_in_ranges_from_the_fermi_level": {"−1.5 to 0 eV": 1.0, "−0.3 to 0 eV": 0.89, "0 to 0.3 eV": 0.75, "0 to 1.5 eV": 0.87}, "shares_at_the_fermi_level_percent": {"Ti 3d": 82, "Ga 4p": 10, "Ga 4s": 1, "the rest": 7}, "states_at_the_fermi_level_per_eV_per_atom_of_its_element": {"Ti 3d": 0.92, "Ga 4s": 0.016, "Ga 4p": 0.25}}, "structure": {"cell": {"a": 14.693, "b": 4.034, "c": 5.683, "beta": 104.25}, "sites": [["Ti", "2a", 0, 0, 0], ["Ti", "4i", 0.2045, 0, 0.6084], ["Ti", "4i", 0.3875, 0, 0.1905], ["Ti", "4i", 0.4139, 0, 0.7014], ["Ga", "2c", 0, 0, 0.5], ["Ga", "4i", 0.1917, 0, 0.1167]], "relaxed_in": "r²SCAN", "starting_structure": "a calculated one from the Alexandria database"}, "ground_state": {"method": "r²SCAN", "program": "our DFT code", "energy_above_hull_meV_per_atom": 57, "magnetic_order": "antiferromagnetic", "kind_of_order_is_decided_in_this_method": false}, "notes_on_the_results": {"notes": ["Within 1.5 eV of the Fermi level the density of states, per eV and atom and averaged over about 0.1 eV, is highest (1.19) at −0.65 eV. Within 1.5 eV of the Fermi level it is lowest (0.73) at +0.10 eV.", "The remaining notes are on the crystal's structure and ground state.", "The magnetic order is undecided, since the lowest states are too close to rank with confidence."]}, "run_times": {"this_property": ["Our DFT code, r²SCAN single point with density of states (20 atoms, 9×9×9 k-mesh, 17×17×17 k-mesh for the density of states, spin-polarised): 9.8 min on 16 vCPUs (AMD EPYC)."]}}